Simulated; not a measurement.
{"formula": "MgAl2Cl8", "space_group": "C2/c", "property": "large polarons", "method": {"name": "r²SCAN+rVV10, by Fröhlich's model and Feynman's solution of it, from the band masses, the Born charges and the vibrations at Γ, with the response to a field in r²SCAN", "program": "dft", "known_error": "In our tests on six simple semiconductors and halides, the electrons' coupling lay within 20% of the value that follows from measurements in five (listed by Devreese, arXiv:cond-mat/0004497) and was half of it in CuCl (whose measured phonon we took from memory), and holes, edges of d or f bands and compounds of Pb, Bi or Po weren't tested."}, "notes": ["Masses are in electron masses, at the polar phonons' energy from each band edge, and α is the Fröhlich coupling. The model leaves out short-range forces, which can trap a carrier whatever its α.", "Here k is in the reciprocal vectors of the cell that is given.", "The remaining notes are on the crystal's structure and ground state.", "The gap of a halide in r²SCAN+rVV10 is typically 25 to 35% too narrow, by our tests."], "caution": "The crystal's structure or ground state is in some doubt; see the notes after the results.", "structure": {"cell": {"a": 16.918, "b": 7.57, "c": 11.626, "beta": 131.61}, "sites": [["Mg", "4e", 0, 0.012, 0.25], ["Al", "8f", 0.0896, 0.2556, 0.0349], ["Cl", "8f", 0.07, 0.2275, 0.6858], ["Cl", "8f", 0.0897, 0.2496, 0.2219], ["Cl", "8f", 0.1598, 0.0185, 0.0291], ["Cl", "8f", 0.1631, 0.4882, 0.0504]], "relaxed_in": "r²SCAN+rVV10", "starting_structure": "a calculated one from the Materials Project"}, "values": {"electron_frohlich_coupling": 1.71, "electron_polaron_binding_meV": 71, "electron_polaron_mass_m_e": 0.64, "hole_frohlich_coupling": null, "hole_polaron_binding_meV": null, "hole_polaron_mass_m_e": null, "mean_longitudinal_polar_phonon_meV": 40}, "ground_state": {"method": "r²SCAN+rVV10", "program": "dft", "energy_above_hull_meV_per_atom": 20, "magnetic_order": "none"}, "notes_on_the_results": {"notes": ["ε∞ is 2.61 and ε₀ is 4.04, and 1/ε∞ − 1/ε₀, as a mean over directions, is 0.134. The longitudinal polar modes that screen most lie between 19 and 70 meV. One mean stands for them only roughly.", "Electrons, at Γ: the conductivity mass is 0.46, and α uses ⟨√m⟩² = 0.46. Summed over the polar modes, α is 1.71, and with a mean phonon of 40 meV the length √(ħ/2mω) is 14.4 Å. The polaron is bound by 70.6 meV, and its mass is 0.64.", "Holes, at a point near k = (0.1, 0.28, 0.12): the conductivity mass is 5.9, and α uses ⟨√m⟩² = 7.0. Summed over the polar modes, α is 6.61, and with a mean phonon of 40 meV the length √(ħ/2mω) is 3.7 Å. The polaron is bound by 305 meV, and its mass is 120. With the band's anisotropy, the coupling adds to the polaron's mass, to first order, as α = 9.32 would in a round band. By direction and band, the masses run from about 1.7 to 26 or more, so one mass stands for them only roughly. The polaron's binding and mass are unsure, since so strongly coupled a carrier may well trap itself and hop, which a large polaron's model doesn't describe. None of these numbers for the holes counts as a value, since in r²SCAN+rVV10 another valley, or a flat stretch of the band, lies within 0.05 eV of their edge, and the model leaves that out.", "Each band within 0.12 eV of an edge is calculated out to 0.4 Å⁻¹ from it, and interpolated smoothly between the calculated directions. The conductivity mass is from the carriers' mean squared speed in those bands, by Boltzmann's weights. Their kT is set to two fifths of the phonons' energy, so that a parabolic band's current would be carried at that energy.", "For the coupling and the range of masses, a band is taken as a parabola in each direction, which understates α and the polaron's mass where it flattens further out. Where it doesn't reach the phonons' energy, the parabola is fitted where it comes nearest to that, and is rough. In the coupling, a split-off band counts by its Boltzmann factor at 300 K, or is left out if it's over 0.04 eV away and flat in some direction. A polaron's mass is the conductivity mass times the factor that Feynman's whole solution gives for the ellipsoid that best fits its band.", "The remaining notes are on the crystal's structure and ground state.", "Learned potentials relaxed some other structures of this formula and put them higher, and DFT didn't calculate them, so one may still be lower."]}, "run_times": {"this_property": ["r²SCAN+rVV10 finite-difference Γ-point phonons with their ground state (22 atoms, 18 k-points): 2.3 min on 16 vCPUs (AMD EPYC).", "r²SCAN DFPT permittivity and Born charges with their ground state (22 atoms, 18 k-points, further k-points of its own for the field's response): 18 s on 16 vCPUs (AMD EPYC).", "r²SCAN+rVV10 single point with band energies, 4 runs (22 atoms, 18 k-points): from 7 s (bands at 11 k-points) to 32 s (bands at 393 k-points) on 16 vCPUs (AMD EPYC), summing to 71 s.", "r²SCAN+rVV10 single point with band energies (22 atoms, 18 k-points, bands at 1 k-point): 14 s on 4 vCPUs (AMD EPYC).", "Together these used 62 vCPU-minutes."]}}